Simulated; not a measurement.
{"series": "Core levels after adsorption of ZnEt2 on metals with adsorbed O", "what_changes": "the metal, with its usual cover of O", "about": "These values are gathered from the members' own records, and the series may have further members that aren't given here. A pair of members is compared in the methods that have both. The methods disagree on it if two put it in opposite orders, each by more than any stated margin, and it's otherwise too close to tell if one is within that margin. Signs are counted likewise. A percentage is null where the mean size is within the margin. Agreement between methods doesn't show that they're right.", "quantities": [{"quantity": "Zn 2p3/2 binding energy from the Fermi level, in eV", "methods_and_checks": ["Plane-wave PAW DFT in VASP 6.6.1, as the difference of total energies with and without a core hole, corrected on a surface for the hole's periodic images. Each functional takes the same structure, which r²SCAN+rVV10 in our DFT code relaxed, mostly from a learned potential's proposal. Each element's binding energies are tied to one measured line, so the functionals' agreement on their size shows little, and it's their changes between members that test them. The runs have a frozen core, and on our test molecules r²SCAN's 2p shifts of Al, Si, P and S were on average 6 to 7% larger than all-electron PySCF's, by up to 0.6 eV, and some metals' were off by as large a share or more. A small shift whose initial- and final-state parts nearly cancel can be off by a larger one. A member with unlike atoms of an element gives the sort that its note names. Unless the quantity names an element, that atom can be of another element from one member to the next, as the one that binds comes first. Outside metals each face has its own zero, its vacuum level, so a change of binding energy between faces includes that of their potentials, and spectra wouldn't show it as it stands. Members can differ in their site and coverage, and their own records have the known errors."], "members": [{"member": "Mo(110), with half a layer of O in threefold hollows (2×1)", "note": "2p3/2 of Zn in ZnEt2, bonded to 2 C, and to 3 Mo of the surface; its sort is unchecked against measurements", "r²SCAN": 1021.23, "RPBE": 1021.23, "PBEsol": 1021.22}, {"member": "Ru(0001), with a quarter layer of O in hcp hollows (2×2)", "note": "2p3/2 of Zn in ZnEt2, bonded to 2 C, and to Ru of the surface; its sort is unchecked against measurements", "r²SCAN": 1021.33, "RPBE": 1021.31, "PBEsol": 1021.26}], "agreement": {"margin": 0.1, "all methods": {"on_each_member's_sign": {"agree": 2, "disagree": 0}, "on_each_pair's_order": {"agree": 0, "disagree": 0, "too_close_to_tell": 1}}, "RPBE against r²SCAN": {"on_each_member's_sign": {"agree": 2, "disagree": 0}, "on_each_pair's_order": {"agree": 0, "disagree": 0, "too_close_to_tell": 1}, "mean_difference": -0.01, "mean_absolute_difference_as_percent_of_the_mean_size": 0.0, "mean_absolute_difference_in_changes_between_members_as_percent_of_their_mean_size": 20.0}, "PBEsol against r²SCAN": {"on_each_member's_sign": {"agree": 2, "disagree": 0}, "on_each_pair's_order": {"agree": 0, "disagree": 0, "too_close_to_tell": 1}, "mean_difference": -0.04, "mean_absolute_difference_as_percent_of_the_mean_size": 0.0, "mean_absolute_difference_in_changes_between_members_as_percent_of_their_mean_size": 60.0}}}, {"quantity": "shift from free ZnEt2's Zn bonded to 2 C, in eV", "methods_and_checks": ["Plane-wave PAW DFT in VASP 6.6.1, as the difference of total energies with and without a core hole, corrected on a surface for the hole's periodic images. Each functional takes the same structure, which r²SCAN+rVV10 in our DFT code relaxed, mostly from a learned potential's proposal. Each element's binding energies are tied to one measured line, so the functionals' agreement on their size shows little, and it's their changes between members that test them. The runs have a frozen core, and on our test molecules r²SCAN's 2p shifts of Al, Si, P and S were on average 6 to 7% larger than all-electron PySCF's, by up to 0.6 eV, and some metals' were off by as large a share or more. A small shift whose initial- and final-state parts nearly cancel can be off by a larger one. A member with unlike atoms of an element gives the sort that its note names. Unless the quantity names an element, that atom can be of another element from one member to the next, as the one that binds comes first. Outside metals each face has its own zero, its vacuum level, so a change of binding energy between faces includes that of their potentials, and spectra wouldn't show it as it stands. Members can differ in their site and coverage, and their own records have the known errors."], "members": [{"member": "Mo(110), with half a layer of O in threefold hollows (2×1)", "note": "2p3/2 of Zn in ZnEt2, bonded to 2 C, and to 3 Mo of the surface; counted from free ZnEt2's Zn bonded to 2 C; its sort is unchecked against measurements", "r²SCAN": -2.1, "RPBE": -2.15, "PBEsol": -1.99}, {"member": "Ru(0001), with a quarter layer of O in hcp hollows (2×2)", "note": "2p3/2 of Zn in ZnEt2, bonded to 2 C, and to Ru of the surface; counted from free ZnEt2's Zn bonded to 2 C; its sort is unchecked against measurements", "r²SCAN": -1.88, "RPBE": -1.94, "PBEsol": -1.81}], "agreement": {"margin": 0.1, "all methods": {"on_each_member's_sign": {"agree": 2, "disagree": 0}, "on_each_pair's_order": {"agree": 1, "disagree": 0}}, "RPBE against r²SCAN": {"on_each_member's_sign": {"agree": 2, "disagree": 0}, "on_each_pair's_order": {"agree": 1, "disagree": 0}, "mean_difference": -0.055, "mean_absolute_difference_as_percent_of_the_mean_size": 2.8, "mean_absolute_difference_in_changes_between_members_as_percent_of_their_mean_size": 4.5}, "PBEsol against r²SCAN": {"on_each_member's_sign": {"agree": 2, "disagree": 0}, "on_each_pair's_order": {"agree": 1, "disagree": 0}, "mean_difference": 0.09, "mean_absolute_difference_as_percent_of_the_mean_size": 4.5, "mean_absolute_difference_in_changes_between_members_as_percent_of_their_mean_size": 18.2}}}, {"quantity": "C 1s binding energy from the Fermi level, in eV", "methods_and_checks": ["Plane-wave PAW DFT in VASP 6.6.1, as the difference of total energies with and without a core hole, corrected on a surface for the hole's periodic images. Each functional takes the same structure, which r²SCAN+rVV10 in our DFT code relaxed, mostly from a learned potential's proposal. Each element's binding energies are tied to one measured line, so the functionals' agreement on their size shows little, and it's their changes between members that test them. The runs have a frozen core, and on our test molecules r²SCAN's 2p shifts of Al, Si, P and S were on average 6 to 7% larger than all-electron PySCF's, by up to 0.6 eV, and some metals' were off by as large a share or more. A small shift whose initial- and final-state parts nearly cancel can be off by a larger one. A member with unlike atoms of an element gives the sort that its note names. Unless the quantity names an element, that atom can be of another element from one member to the next, as the one that binds comes first. Outside metals each face has its own zero, its vacuum level, so a change of binding energy between faces includes that of their potentials, and spectra wouldn't show it as it stands. Members can differ in their site and coverage, and their own records have the known errors."], "members": [{"member": "Mo(110), with half a layer of O in threefold hollows (2×1)", "note": "1s of C in ZnEt2, bonded to 2 H, C and Zn, and to Mo of the surface; its sort is unchecked against measurements", "r²SCAN": 283.29, "RPBE": 283.37, "PBEsol": 283.47}, {"member": "Ru(0001), with a quarter layer of O in hcp hollows (2×2)", "note": "1s of C in ZnEt2, bonded to 2 H, C and Zn; the mean of 1 at 283.19 and 1 at 283.03 in r²SCAN; its sort is unchecked against measurements", "r²SCAN": 283.11, "RPBE": 283.19, "PBEsol": 283.23}], "agreement": {"margin": 0.1, "all methods": {"on_each_member's_sign": {"agree": 2, "disagree": 0}, "on_each_pair's_order": {"agree": 1, "disagree": 0}}, "RPBE against r²SCAN": {"on_each_member's_sign": {"agree": 2, "disagree": 0}, "on_each_pair's_order": {"agree": 1, "disagree": 0}, "mean_difference": 0.08, "mean_absolute_difference_as_percent_of_the_mean_size": 0.0, "mean_absolute_difference_in_changes_between_members_as_percent_of_their_mean_size": 0.0}, "PBEsol against r²SCAN": {"on_each_member's_sign": {"agree": 2, "disagree": 0}, "on_each_pair's_order": {"agree": 1, "disagree": 0}, "mean_difference": 0.15, "mean_absolute_difference_as_percent_of_the_mean_size": 0.1, "mean_absolute_difference_in_changes_between_members_as_percent_of_their_mean_size": 33.3}}}, {"quantity": "shift from free ZnEt2's C bonded to 2 H, C and Zn, in eV", "methods_and_checks": ["Plane-wave PAW DFT in VASP 6.6.1, as the difference of total energies with and without a core hole, corrected on a surface for the hole's periodic images. Each functional takes the same structure, which r²SCAN+rVV10 in our DFT code relaxed, mostly from a learned potential's proposal. Each element's binding energies are tied to one measured line, so the functionals' agreement on their size shows little, and it's their changes between members that test them. The runs have a frozen core, and on our test molecules r²SCAN's 2p shifts of Al, Si, P and S were on average 6 to 7% larger than all-electron PySCF's, by up to 0.6 eV, and some metals' were off by as large a share or more. A small shift whose initial- and final-state parts nearly cancel can be off by a larger one. A member with unlike atoms of an element gives the sort that its note names. Unless the quantity names an element, that atom can be of another element from one member to the next, as the one that binds comes first. Outside metals each face has its own zero, its vacuum level, so a change of binding energy between faces includes that of their potentials, and spectra wouldn't show it as it stands. Members can differ in their site and coverage, and their own records have the known errors."], "members": [{"member": "Mo(110), with half a layer of O in threefold hollows (2×1)", "note": "1s of C in ZnEt2, bonded to 2 H, C and Zn, and to Mo of the surface; counted from free ZnEt2's C bonded to 2 H, C and Zn; its sort is unchecked against measurements", "r²SCAN": -1.07, "RPBE": -1.16, "PBEsol": -0.99}, {"member": "Ru(0001), with a quarter layer of O in hcp hollows (2×2)", "note": "1s of C in ZnEt2, bonded to 2 H, C and Zn; the mean of 1 at -1.06 and 1 at -1.21 in r²SCAN; counted from free ZnEt2's C bonded to 2 H, C and Zn; its sort is unchecked against measurements", "r²SCAN": -1.14, "RPBE": -1.22, "PBEsol": -1.08}], "agreement": {"margin": 0.1, "all methods": {"on_each_member's_sign": {"agree": 2, "disagree": 0}, "on_each_pair's_order": {"agree": 0, "disagree": 0, "too_close_to_tell": 1}}, "RPBE against r²SCAN": {"on_each_member's_sign": {"agree": 2, "disagree": 0}, "on_each_pair's_order": {"agree": 0, "disagree": 0, "too_close_to_tell": 1}, "mean_difference": -0.085, "mean_absolute_difference_as_percent_of_the_mean_size": 7.7, "mean_absolute_difference_in_changes_between_members_as_percent_of_their_mean_size": null}, "PBEsol against r²SCAN": {"on_each_member's_sign": {"agree": 2, "disagree": 0}, "on_each_pair's_order": {"agree": 0, "disagree": 0, "too_close_to_tell": 1}, "mean_difference": 0.07, "mean_absolute_difference_as_percent_of_the_mean_size": 6.3, "mean_absolute_difference_in_changes_between_members_as_percent_of_their_mean_size": null}}}, {"quantity": "shift from free ZnEt2's C bonded to 3 H and C, in eV", "methods_and_checks": ["Plane-wave PAW DFT in VASP 6.6.1, as the difference of total energies with and without a core hole, corrected on a surface for the hole's periodic images. Each functional takes the same structure, which r²SCAN+rVV10 in our DFT code relaxed, mostly from a learned potential's proposal. Each element's binding energies are tied to one measured line, so the functionals' agreement on their size shows little, and it's their changes between members that test them. The runs have a frozen core, and on our test molecules r²SCAN's 2p shifts of Al, Si, P and S were on average 6 to 7% larger than all-electron PySCF's, by up to 0.6 eV, and some metals' were off by as large a share or more. A small shift whose initial- and final-state parts nearly cancel can be off by a larger one. A member with unlike atoms of an element gives the sort that its note names. Unless the quantity names an element, that atom can be of another element from one member to the next, as the one that binds comes first. Outside metals each face has its own zero, its vacuum level, so a change of binding energy between faces includes that of their potentials, and spectra wouldn't show it as it stands. Members can differ in their site and coverage, and their own records have the known errors."], "members": [{"member": "Mo(110), with half a layer of O in threefold hollows (2×1)", "note": "1s of C in ZnEt2, bonded to 3 H and C; counted from free ZnEt2's C bonded to 3 H and C; its sort is unchecked against measurements", "r²SCAN": -1.44, "RPBE": -1.53, "PBEsol": -1.41}, {"member": "Ru(0001), with a quarter layer of O in hcp hollows (2×2)", "note": "1s of C in ZnEt2, bonded to 3 H and C; the mean of 1 at -1.07 and 1 at -1.26 in r²SCAN; counted from free ZnEt2's C bonded to 3 H and C; its sort is unchecked against measurements", "r²SCAN": -1.17, "RPBE": -1.27, "PBEsol": -1.14}], "agreement": {"margin": 0.1, "all methods": {"on_each_member's_sign": {"agree": 2, "disagree": 0}, "on_each_pair's_order": {"agree": 1, "disagree": 0}}, "RPBE against r²SCAN": {"on_each_member's_sign": {"agree": 2, "disagree": 0}, "on_each_pair's_order": {"agree": 1, "disagree": 0}, "mean_difference": -0.095, "mean_absolute_difference_as_percent_of_the_mean_size": 7.3, "mean_absolute_difference_in_changes_between_members_as_percent_of_their_mean_size": 3.7}, "PBEsol against r²SCAN": {"on_each_member's_sign": {"agree": 2, "disagree": 0}, "on_each_pair's_order": {"agree": 1, "disagree": 0}, "mean_difference": 0.03, "mean_absolute_difference_as_percent_of_the_mean_size": 2.3, "mean_absolute_difference_in_changes_between_members_as_percent_of_their_mean_size": 0.0}}}, {"quantity": "shift from the substrate's own line, of a surface atom that the species has changed, in eV", "methods_and_checks": ["Plane-wave PAW DFT in VASP 6.6.1, as the difference of total energies with and without a core hole, corrected on a surface for the hole's periodic images. Each functional takes the same structure, which r²SCAN+rVV10 in our DFT code relaxed, mostly from a learned potential's proposal. Each element's binding energies are tied to one measured line, so the functionals' agreement on their size shows little, and it's their changes between members that test them. The runs have a frozen core, and on our test molecules r²SCAN's 2p shifts of Al, Si, P and S were on average 6 to 7% larger than all-electron PySCF's, by up to 0.6 eV, and some metals' were off by as large a share or more. A small shift whose initial- and final-state parts nearly cancel can be off by a larger one. A member with unlike atoms of an element gives the sort that its note names. Unless the quantity names an element, that atom can be of another element from one member to the next, as the one that binds comes first. Outside metals each face has its own zero, its vacuum level, so a change of binding energy between faces includes that of their potentials, and spectra wouldn't show it as it stands. Members can differ in their site and coverage, and their own records have the known errors."], "members": [{"member": "Mo(110), with half a layer of O in threefold hollows (2×1)", "note": "3d5/2 of surface Mo bonded to O and 10 Mo, and to C and Zn of the species; its sort is unchecked against measurements", "r²SCAN": 0.29, "RPBE": 0.24, "PBEsol": 0.24}, {"member": "Ru(0001), with a quarter layer of O in hcp hollows (2×2)", "note": "3d5/2 of surface Ru bonded to O and 9 Ru, and to Zn of the species; its sort is unchecked against measurements", "r²SCAN": -0.01, "RPBE": -0.01, "PBEsol": 0.0}], "agreement": {"margin": 0.1, "all methods": {"on_each_member's_sign": {"agree": 1, "disagree": 0, "too_close_to_tell": 1}, "on_each_pair's_order": {"agree": 1, "disagree": 0}}, "RPBE against r²SCAN": {"on_each_member's_sign": {"agree": 1, "disagree": 0, "too_close_to_tell": 1}, "on_each_pair's_order": {"agree": 1, "disagree": 0}, "mean_difference": -0.025, "mean_absolute_difference_as_percent_of_the_mean_size": 16.7, "mean_absolute_difference_in_changes_between_members_as_percent_of_their_mean_size": 16.7}, "PBEsol against r²SCAN": {"on_each_member's_sign": {"agree": 1, "disagree": 0, "too_close_to_tell": 1}, "on_each_pair's_order": {"agree": 1, "disagree": 0}, "mean_difference": -0.02, "mean_absolute_difference_as_percent_of_the_mean_size": 20.0, "mean_absolute_difference_in_changes_between_members_as_percent_of_their_mean_size": 20.0}}}]}